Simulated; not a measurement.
{"formula": "Rb2PdIBr3", "space_group": "Amm2", "property": "spin–orbit splittings at the band edges", "method": {"name": "r²SCAN with spin–orbit coupling", "program": "dft", "known_error": "In our tests on 11 semiconductors with no atom heavier than tellurium, r²SCAN's split-off energies were typically 5% under the measured ones (in Carrier and Wei, arXiv:cond-mat/0403409), while its gaps are usually too narrow, and its spin splittings have had only one test against measurement (Sakano et al., arXiv:1205.3005)."}, "notes": ["The bands, and so the gap, were made self-consistent with spin–orbit coupling, with no atom moved.", "Coordinates of k are in the reciprocal axes of the conventional cell.", "The remaining notes are on the crystal's structure and ground state.", "In our tests on compounds of Rh, Ir, Pd, Pt or Au with oxygen or a halogen, the gap in r²SCAN+rVV10 was typically 30 to 50% narrower than HSE06's, which may itself be too wide."], "values": {"r²SCAN_gap_without_the_coupling_eV": 1.23, "r²SCAN_gap_with_the_coupling_eV": 1.15, "valence_top_at": "zone-boundary point k = (0, 1, 0)", "conduction_bottom_at": "zone-boundary point k = (0, 1, 0)", "valence_spin_splitting_meV": 0, "valence_spin_splitting_coefficient_α_eV_Å": "under 0.05", "conduction_spin_splitting_meV": 0, "conduction_spin_splitting_coefficient_α_eV_Å": "under 0.05"}, "structure": {"cell": {"a": 4.529, "b": 11.216, "c": 10.354}, "sites": [["Rb", "4d", 0, 0.2351, 0], ["Pd", "2b", 0.5, 0, 0.2525], ["I", "2b", 0.5, 0, 0.5043], ["Br", "2b", 0.5, 0, 0.0114], ["Br", "4e", 0.5, 0.2193, 0.2517]], "relaxed_in": "r²SCAN+rVV10", "starting_structure": "a calculated one from the Open Quantum Materials Database"}, "ground_state": {"method": "r²SCAN+rVV10", "program": "dft", "energy_above_hull_meV_per_atom": 22, "magnetic_order": "none"}, "notes_on_the_results": {"notes": ["Without the coupling, the valence edge at the zone-boundary point k = (0, 1, 0) has three levels within 447 meV. With it, the second pair of levels there lies 335 meV lower than the first, and the third 613 meV lower. The closest fit to one threefold level has a split-off energy of 326 meV. That doesn't count as a value, since levels so far apart may be unrelated, and fit by chance.", "Without the coupling, the conduction edge isn't a threefold level that lies clear of the other bands, so it gets no split-off energy.", "Spins at the valence edge: the band's two branches lie within 1 meV of each other. Near the zone-boundary point k = (0, 1, 0) they have no splitting that is linear in k, or one with a coefficient under 0.05 eV Å. The fit gives about 0.047, which is too small to be resolved here.", "Spins at the conduction edge: the band's two branches lie within 1 meV of each other. Near the zone-boundary point k = (0, 1, 0) they have no splitting that is linear in k, or one with a coefficient under 0.05 eV Å. The fit gives about 0.026, which is too small to be resolved here."]}, "run_times": {"this_property": ["r²SCAN single point, 2 runs (7 atoms): 5 s (45 k-points) and 19 s (168 k-points) on 4 vCPUs.", "r²SCAN single point with band energies, 2 runs (7 atoms, 45 k-points): 9 s (bands at 4 k-points) and 34 s (bands at 46 k-points) on 4 vCPUs (Intel Xeon).", "r²SCAN+SOC single point with band energies (7 atoms, 45 k-points, with a search for the band edges over many further k-points): 14 s on 16 vCPUs (AMD EPYC).", "Together these used 8.2 vCPU-minutes."]}}